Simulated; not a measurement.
{"formula": "LiInTe2", "space_group": "I-42d", "property": "Seebeck coefficient against doping and temperature", "of": {"carriers": "electrons"}, "method": {"name": "Boltzmann equation at a constant relaxation time, on r²SCAN's bands with spin–orbit coupling and without rVV10", "program": "The DFT code and BoltzTraP2 26.3.1", "known_error": "In our only tests with gaps over 1 eV in r²SCAN, on three oxides and TiCoSb, whose gaps reach 2.2 eV, it fell short of all 14 measured coefficients, typically by a third."}, "notes": ["BoltzTraP2 interpolated the bands from 135 k-points that symmetry leaves distinct, and misses further points near the edges by about 1 meV.", "Each mass is that of one parabolic band with as many electrons and the same conductivity or Seebeck coefficient.", "The values without an axis are for grains of all orientations side by side.", "While one sign of carrier conducts, the coefficient depends on how the relaxation time changes with energy, and not on its length. The second set of values has scattering in proportion to the density of states, which in doped crystals missed measurements by more, nearly always falling short, and sometimes had the wrong sign.", "Doping only moves the Fermi level in the static crystal's bands, which is crude at 10²¹ per cm³. Phonon drag and polarons are left out, and whether the crystal can be so doped or so heated isn't calculated.", "The remaining notes are on the crystal's structure and ground state.", "The gap in r²SCAN+rVV10 is typically 20 to 30% too narrow, by our tests.", "With spin–orbit coupling a gap in r²SCAN+rVV10 is usually too narrow, so it needn't be nearer the real one than the gap without."], "caution": "Some of these results are doubtful; see the notes after them.", "values": {"net_doping_per_cm3": [1e+18, 1e+19, 1e+20, 1e+21], "seebeck_coefficient_microvolt_per_K": {"300 K": [-339, -174, -109, -62], "600 K": [-540, -352, -209, -109], "900 K": [-662, -466, -286, -142]}, "seebeck_coefficient_with_scattering_by_density_of_states_microvolt_per_K": {"300 K": [-259, -83, 30, 2], "600 K": [-386, -194, -33, -1], "900 K": [-485, -289, -107, -13]}, "seebeck_coefficient_by_axis_microvolt_per_K": {"a": {"300 K": [-343, -180, -118, -63], "600 K": [-552, -364, -220, -112], "900 K": [-672, -476, -295, -145]}, "c": {"300 K": [-330, -160, -79, -51], "600 K": [-499, -310, -167, -90], "900 K": [-617, -421, -245, -120]}}, "conductivity_over_relaxation_time_1e18_per_ohm_m_s": {"300 K": [0.094, 0.85, 5.2, 29], "600 K": [0.054, 0.52, 4.1, 26], "900 K": [0.035, 0.35, 3.2, 24]}, "conductivity_over_relaxation_time_by_axis_1e18_per_ohm_m_s": {"a": {"300 K": [0.1, 0.93, 6.1, 37], "600 K": [0.063, 0.6, 5.0, 34], "900 K": [0.043, 0.43, 4.0, 30]}, "c": {"300 K": [0.079, 0.69, 3.5, 12], "600 K": [0.038, 0.35, 2.4, 11], "900 K": [0.02, 0.2, 1.7, 9.7]}}, "undoped_seebeck_coefficient_microvolt_per_K": {"900 K": -23}, "undoped_seebeck_coefficient_with_scattering_by_density_of_states_microvolt_per_K": {"900 K": -462}, "undoped_seebeck_coefficient_by_axis_microvolt_per_K": {"a": {"900 K": -151}, "c": {"900 K": 334}}, "undoped_conductivity_over_relaxation_time_1e18_per_ohm_m_s": {"900 K": 0.00011}, "undoped_conductivity_over_relaxation_time_by_axis_1e18_per_ohm_m_s": {"a": {"900 K": 0.00013}, "c": {"900 K": 9e-05}}, "undoped_carriers_of_each_sign_per_cm3": {"900 K": 1600000000000000.0}, "fermi_level_above_the_conduction_band_bottom_eV": {"300 K": [-0.03, 0.04, 0.15, 0.3], "600 K": [-0.16, -0.04, 0.1, 0.28], "900 K": [-0.34, -0.17, 0.02, 0.24]}, "conductivity_mass_in_electron_masses": {"300 K": [0.3, 0.33, 0.54, 0.97], "600 K": [0.52, 0.54, 0.68, 1.1], "900 K": [0.79, 0.8, 0.88, 1.2]}, "seebeck_mass_in_electron_masses": {"300 K": [0.3, 0.36, 0.86, 2.1], "600 K": [0.72, 0.77, 1.1, 2.0], "900 K": [1.2, 1.2, 1.4, 1.9]}, "highest_power_factor_over_relaxation_time_1e10_W_per_m_K2_s": {"300 K": 11, "600 K": 31, "900 K": 47}, "doping_at_that_power_factor_per_cm3": {"300 K": 1e+21, "600 K": 1e+21, "900 K": 9e+20}, "seebeck_coefficient_at_that_power_factor_microvolt_per_K": {"300 K": -62, "600 K": -111, "900 K": -146}, "with_a_coefficient_of_at_least_100_microvolt_per_K": {"highest_power_factor_over_relaxation_time_1e10_W_per_m_K2_s": {"300 K": 7.1}, "doping_at_that_power_factor_per_cm3": {"300 K": 2e+20}, "seebeck_coefficient_at_that_power_factor_microvolt_per_K": {"300 K": -100}}, "gap_of_these_bands_eV": 1.71}, "structure": {"cell": {"a": 6.441, "c": 12.598}, "sites": [["Li", "4a", 0, 0, 0], ["In", "4b", 0, 0, 0.5], ["Te", "8d", 0.2422, 0.25, 0.125]], "relaxed_in": "r²SCAN+rVV10", "starting_structure": "a calculated one from the Materials Project"}, "ground_state": {"method": "r²SCAN+rVV10", "program": "dft", "energy_above_hull_meV_per_atom": 0, "magnetic_order": "none"}, "notes_on_the_results": {"notes": ["The bands have a gap of 1.71 eV, against a gap of 1.97 eV without spin–orbit coupling.", "Within 0.3 eV of their bottom, the conduction bands have minima at Γ (one valley), at the zone-boundary point k = (0.5, 0.5, 0) (2 valleys, 0.12 eV higher), at the zone-boundary point k = (0, 0, 1) (one valley, in one spin–orbit branch, 0.19 eV higher), at the zone-boundary point k = (0, 0, 1) (one valley, in one spin–orbit branch, 0.25 eV higher) and further off at other points. Here k is in the reciprocal axes of the conventional cell. Valleys with a barrier of under 15 meV between them count as one. Where the coupling parts the spins, a valley that is named for a point may lie beside it.", "The undoped values hang on the gap, and the coefficient above all on the assumption that electrons and holes have the same relaxation time. At 900 K they hold only for a perfect crystal, since a real one's defects can outnumber so few carriers. At 900 K the coefficient can be tens of μV/K off, since the sums count no state over 18 kT from the Fermi level. At 300 and 600 K the gap is too wide for the sums to give them.", "The highest power factor is sought among the dopings of 10¹⁷ to 10²¹ per cm³ that give the coefficient the carriers' own sign, and leave the Fermi level within 0.5 eV of the gap. At 300 K it is still rising at one of those limits. At 300 K its coefficient is under 100 μV/K in size, so the carriers' own conduction of heat would leave a poor thermoelectric."]}, "run_times": {"this_property": ["r²SCAN single point, 2 runs (8 atoms): 10 s (32 k-points) and 13 s (147 k-points) on 4 vCPUs (Intel Xeon).", "r²SCAN single point with band energies, 2 runs (8 atoms, 32 k-points): 7 s (bands at 3 k-points) and 23 s (bands at 39 k-points) on 4 vCPUs (Intel Xeon).", "r²SCAN+SOC single point with band energies, 3 runs (8 atoms, 32 k-points): from 25 s (bands at 4 k-points) to 3.5 min (bands at 96 k-points) on 4 vCPUs (Intel Xeon), summing to 4.8 min.", "r²SCAN+SOC single point with band energies (8 atoms, 32 k-points, bands at 51 k-points): 21 s on 16 vCPUs (AMD EPYC).", "BoltzTraP2, band interpolation and Boltzmann transport (8 atoms, 18 bands, 135 irreducible k-points): 12 s on 4 vCPUs (AMD EPYC).", "BoltzTraP2, band interpolation and search for valleys (8 atoms, 18 bands, 135 irreducible k-points): 8 s on 4 vCPUs (AMD EPYC).", "Together these used 29 vCPU-minutes."]}}